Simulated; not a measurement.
{"formula": "PtVO4", "space_group": "I4_1md", "property": "phonon spectrum", "method": {"name": "harmonic phonons by finite displacements in r²SCAN", "program": "The DFT code for the forces and phonopy 4.13 for the dynamical matrices, with our own scripts for the force constants, their interpolation and the sums", "known_error": "In our tests of r²SCAN on magnetic insulators, mostly with a U, the highest optical frequency at Γ, without any longitudinal shift, was typically 1% from the measured one and at worst 35% (17 crystals), and the entropy, which lacks the spins' part, up to 22% too low (4). Those tests had phonopy's usual interpolation, and not this one, which hasn't been tested against measurement. It's least sure for the softest sound waves, which it can make too stiff or too soft, and so for the displacements, above all in layers, chains or molecules."}, "notes": ["The force constants are from frozen waves at 6 distinct wavevectors, on a superlattice that is at least 10 Å across.", "Its magnetic state has less symmetry than its space group, as has any distortion that comes with it, which can split modes, and where it makes two kinds of one named point, the softer is listed.", "The LO–TO splitting is from Born charges and ε∞ found by perturbation theory with PBEsol+U, on the crystal as relaxed in PBEsol+U, with a U of 2.4 eV on V, so the longitudinal modes and the highest frequency are less sure than the rest.", "The sums over the modes are given whether or not the crystal survives to each temperature, and leave out anharmonicity, thermal expansion and the spins' part.", "An instability between the calculated wavevectors could be missed, as could a weak one to a uniform strain.", "The Debye temperature is that of a Debye spectrum with the same mean frequency, and can lie far from the usual one, which rests on the sound waves.", "Wavevectors q are in the reciprocal axes of the conventional cell.", "The values leave out spin–orbit coupling.", "The remaining notes are on the crystal's structure and ground state.", "r²SCAN can choose the wrong magnetic order, or give one to a crystal that really has none."], "caution": "The crystal's structure or ground state is in some doubt; see the notes after the results.", "structure": {"cell": {"a": 6.37, "c": 6.118}, "sites": [["Pt", "4a", 0, 0, 0], ["V", "4a", 0, 0, 0.4966], ["O", "8b", 0, 0.3026, 0.5043], ["O", "8b", 0, 0.3102, 0.9894]], "relaxed_in": "r²SCAN", "starting_structure": "a calculated one from the Open Quantum Materials Database"}, "values": {"has_imaginary_modes": false, "highest_frequency_cm-1": 770, "optical_frequencies_at_gamma_cm-1": [140, 173, 174, 177, 203, 204, 258, 258, 303, 319, 327, 327, 348, 348, 360, 362, 391, 418, 495, 496, 552, 553, 579, 604, 605, 611, 631, 672, 675, 676, 711, 753, 766], "frequencies_at_zone_boundary_cm-1": {"q = (0, 0, 1)": [94, 95, 136, 136, 184, 187, 189, 189, 272, 273, 283, 284, 314, 315, 337, 337, 363, 364, 396, 396, 476, 477, 547, 547, 549, 552, 605, 605, 629, 631, 675, 676, 691, 692, 760, 763], "q = (1/2, 0, 1/2)": [113, 122, 132, 149, 174, 192, 212, 221, 234, 236, 253, 296, 297, 303, 333, 340, 345, 365, 367, 393, 457, 461, 516, 552, 565, 574, 605, 615, 628, 643, 673, 677, 697, 708, 746, 760], "q = (1/2, 1/2, 0)": [126, 126, 144, 145, 177, 178, 195, 196, 243, 244, 280, 282, 291, 291, 350, 350, 368, 369, 391, 391, 466, 467, 558, 559, 564, 566, 615, 615, 630, 630, 654, 654, 702, 707, 756, 757]}, "dispersion_cm-1": {"(ζ, 0, 0)": {"ζ = 0": [0, 0, 0, 140, 174, 175, 177, 204, 231, 258, 296, 303, 319, 327, 328, 348, 360, 362, 378, 391, 418, 496, 517, 552, 553, 579, 605, 611, 626, 631, 672, 676, 711, 716, 753, 766], "ζ = 1/2*": [65, 94, 153, 156, 177, 179, 192, 212, 216, 257, 272, 291, 313, 319, 329, 356, 360, 362, 394, 403, 445, 487, 531, 550, 574, 580, 600, 602, 620, 634, 668, 675, 684, 715, 752, 761], "ζ = 1": [94, 95, 136, 136, 184, 187, 189, 189, 272, 273, 283, 284, 314, 315, 337, 337, 363, 364, 396, 396, 476, 477, 547, 547, 549, 552, 605, 605, 629, 631, 675, 676, 691, 692, 760, 763]}, "(ζ, ζ, 0)": {"ζ = 0": [0, 0, 0, 140, 173, 175, 177, 204, 231, 258, 296, 303, 319, 327, 328, 348, 360, 362, 378, 391, 418, 495, 517, 552, 553, 579, 605, 611, 627, 631, 672, 676, 711, 717, 753, 766], "ζ = 1/4*": [72, 93, 108, 161, 164, 182, 188, 192, 224, 256, 282, 307, 307, 315, 329, 347, 357, 376, 388, 392, 435, 487, 534, 554, 566, 578, 592, 613, 628, 633, 662, 682, 691, 717, 750, 763], "ζ = 1/2": [126, 126, 144, 145, 177, 178, 195, 196, 243, 244, 280, 282, 291, 291, 350, 350, 368, 369, 391, 391, 466, 467, 558, 559, 564, 566, 615, 615, 630, 630, 654, 654, 702, 707, 756, 757]}, "(0, 0, ζ)": {"ζ = 0": [0, 0, 0, 140, 173, 174, 177, 203, 204, 258, 258, 303, 319, 327, 327, 348, 348, 362, 371, 391, 472, 495, 496, 552, 553, 579, 604, 605, 631, 653, 675, 676, 680, 711, 754, 766], "ζ = 1/2*": [108, 108, 130, 130, 179, 210, 215, 215, 223, 263, 264, 288, 293, 315, 317, 317, 324, 384, 384, 389, 467, 468, 499, 553, 554, 588, 600, 611, 612, 652, 671, 672, 681, 713, 756, 770], "ζ = 1": [94, 95, 136, 136, 184, 187, 189, 189, 272, 273, 283, 284, 314, 315, 337, 337, 363, 364, 396, 396, 476, 477, 547, 547, 549, 552, 605, 605, 629, 631, 675, 676, 691, 692, 760, 763]}}, "density_of_states": {"bin_width_cm-1": 40, "percent_of_modes": [0, 1, 3, 7, 8, 6, 6, 8, 8, 9, 0, 5, 1, 5, 7, 7, 7, 6, 4, 2]}, "mean_frequency_cm-1": 416, "mean_frequency_by_element_cm-1": {"Pt": 208, "V": 292, "O": 499}, "debye_temperature_of_the_mean_frequency_K": 798, "widest_gap_cm-1": 20, "branch_groups": [{"branches": 20, "range_cm-1": [0, 403], "kinetic_energy_percent": {"O": 45, "Pt": 28, "V": 27}}, {"branches": 14, "range_cm-1": [418, 722], "kinetic_energy_percent": {"O": 94}}, {"branches": 2, "range_cm-1": [742, 770], "kinetic_energy_percent": {"O": 98}}], "zero_point_energy_meV_per_atom": 77.3, "vibrational_free_energy_meV_per_atom": {"50 K": 77, "100 K": 76, "200 K": 70, "298 K": 57, "600 K": -15, "1000 K": -166}, "vibrational_entropy_J_per_K_mol_atoms": {"50 K": 0.6, "100 K": 2.9, "200 K": 9.3, "298 K": 15.5, "600 K": 29.9, "1000 K": 41.9}, "isochoric_heat_capacity_J_per_K_mol_atoms": {"50 K": 1.6, "100 K": 5.8, "200 K": 13.2, "298 K": 17.7, "600 K": 22.6, "1000 K": 24.1}, "isochoric_specific_heat_at_298_K_J_per_g_K": 0.342, "mean_on_site_force_constant_N_per_m": {"Pt": 688, "V": 300, "O": 264}, "rms_displacement_along_one_axis_at_298_K_Å": {"Pt": 0.044, "V": 0.059, "O": 0.067}, "rms_displacement_along_one_axis_at_0_K_Å": {"Pt": 0.023, "V": 0.037, "O": 0.051}, "rms_displacement_by_axis_at_298_K_Å": {"Pt": {"c": 0.042, "perpendicular to c": 0.045}, "V": {"c": 0.052, "perpendicular to c": 0.062}, "O": {"c": 0.058, "perpendicular to c": 0.071}}}, "ground_state": {"method": "r²SCAN", "program": "dft", "energy_above_hull_meV_per_atom": 37, "magnetic_order": "antiferromagnetic"}, "notes_on_the_results": {"notes": ["For the interpolation, each force constant, apart from the dipoles' part, which is summed by Ewald's method, is shared among its pair's periodic images, with weights that fall as the seventh power of their distance, and the shares are then adjusted to meet Born and Huang's conditions of rotational invariance and zero stress. That leaves the modes at the superlattice's own wavevectors as they were calculated.", "The optical frequencies at Γ are without the shift of the longitudinal modes, which takes none above the highest.", "The zone's boundary is listed only where a wave doubles the cell. The softest mode there has 57% of its kinetic energy on Pt, 32% on V and 11% on O, and moves the atoms mostly perpendicular to c. V moves furthest.", "The forces are those of its calculated antiferromagnetic order at 0 K.", "The dispersion's lines are in the reciprocal axes of the conventional cell, and run from Γ up to the wave that doubles the primitive cell. A point with * is interpolated, which is least sure for the lowest branches, and can make a real mode imaginary, or an imaginary one real. At ζ = 0 the longitudinal modes have their shift for that direction. The moments make some equivalent directions unlike. Each line is only one of those, and its indices don't say which.", "The remaining notes are on the crystal's structure and ground state.", "Without a U, the gap in r²SCAN of a compound with moments on an open d shell can be several times too narrow."]}, "run_times": {"this_property": ["r²SCAN single point, 183 runs (spin-polarised): from 27 s (24 atoms, 240 k-points) to 1.9 min (48 atoms, 120 k-points) on 16 vCPUs (AMD EPYC), summing to 3.8 h.", "PBEsol+U single point, 4 runs (24 atoms, spin-polarised): from 15 s (30 k-points, light settings) to 20 s (48 k-points) on 4 vCPUs (AMD EPYC), summing to 69 s.", "PBEsol+U single point, 2 runs (24 atoms, spin-polarised): 26 s (144 k-points) and 33 s (240 k-points) on 16 vCPUs (AMD EPYC).", "PBEsol+U search for the lowest filling of the orbitals, 2 runs (24 atoms, 16 k-points, spin-polarised, light settings): 16 to 26 s each on 4 vCPUs (AMD EPYC).", "PBEsol+U relaxation (24 atoms, 96 k-points, spin-polarised, 6 steps): 29 s on 16 vCPUs (AMD EPYC).", "PBEsol+U single point with band energies, 3 runs (24 atoms, 144 k-points, spin-polarised): from 26 s (bands at 15 k-points) to 58 s (bands at 146 k-points) on 16 vCPUs (AMD EPYC), summing to 1.9 min.", "PBEsol+U DFPT permittivity and Born charges with their ground state (24 atoms, 96 k-points, further k-points of its own for the field's response, spin-polarised): 2.6 min on 16 vCPUs (AMD EPYC).", "phonopy, phonon spectrum and thermal properties from given force constants (12 atoms): 8 s on 4 vCPUs (AMD EPYC).", "phonopy, phonon spectrum and thermal properties from given force constants (12 atoms): 64 s on 1 vCPU (Intel Xeon).", "phonopy, phonon density of states from given force constants (12 atoms): 29 s on 1 vCPU (Intel Xeon).", "phonopy, phonon dispersion from given force constants (12 atoms): 1 s on 1 vCPU (Intel Xeon).", "Together these used 62 vCPU-hours."]}}